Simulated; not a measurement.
{"formula": "Sr2BeGe2O7", "space_group": "P-42_1m", "property": "refractive index and optical absorption", "method": {"name": "r²SCAN by independent particles, moved to HSE06's gap, without excitons, local fields, phonons or spin–orbit coupling", "program": "dft", "known_error": "In our tests on 54 crystals with direct gaps over 1.2 eV, it missed the refractive index measured below the gap by 3% on average, while Abbe numbers were about a quarter too high, and absorption near the edge was often only half the measured."}, "notes": ["The remaining notes are on the crystal's structure and ground state.", "The gap in r²SCAN is typically 20 to 30% too narrow, by our tests."], "values": {"refractive_index_at_long_wavelengths": 1.72, "electronic_permittivity": 2.96, "refractive_index_at_589_nm": 1.74, "refractive_index_at_589_nm_by_polarisation": {"across c": 1.72, "along c": 1.77}, "birefringence_at_long_wavelengths": 0.041, "birefringence_at_589_nm": 0.043, "abbe_number": 55, "onset_of_direct_absorption_at_1_per_μm_eV": 5.78, "onset_above_band_gap_eV": 0.19, "onset_of_direct_absorption_at_10_per_μm_eV": 6.49, "direct_absorption_at_589_nm_per_μm": 0, "efficiency_of_an_ideal_solar_cell_0.5_μm_thick_by_direct_absorption_percent": 0.0}, "structure": {"cell": {"a": 7.732, "c": 5.377}, "sites": [["Sr", "4e", 0.1643, 0.6643, 0.4884], ["Be", "2a", 0, 0, 0], ["Ge", "4e", 0.3501, 0.8501, 0.0285], ["O", "2c", 0, 0.5, 0.8323], ["O", "4e", 0.3615, 0.8615, 0.7089], ["O", "8f", 0.0849, 0.157, 0.8261]], "relaxed_in": "r²SCAN", "starting_structure": "a guess, made by putting other elements into another crystal's structure, and relaxing or resizing it with learned potentials"}, "ground_state": {"method": "r²SCAN", "program": "dft", "energy_above_hull_meV_per_atom": 0, "magnetic_order": "none"}, "notes_on_the_results": {"notes": ["Every transition is moved up by 1.12 eV, which makes the least direct gap 5.76 eV, as in HSE06. The band gap in HSE06 is 5.59 eV, and without phonons nothing is absorbed between the two.", "The transition across r²SCAN's least direct gap, at Γ, is allowed: its Kane energy 2|p|²/m is 3.94 eV, as a mean over polarisations (5.9 across c and 0.00 along c). That is summed over the 2 transitions within about 0.03 eV of the lowest.", "Some polarisation reaches 1 per μm at 5.76 eV, and at 6.12 eV all of them do, a spread of 0.36 eV. By axis, it is first reached at 5.76 eV across c and 6.12 eV along c.", "Up to 13 eV, the mean ε₂, smoothed by 0.1 eV, has peaks of 3.1 at 9.5 eV and 3.6 at 12.5 eV.", "The onsets share the error of HSE06's gap. In our tests on crystals other than halides to which it gave 4 to 6 eV, HSE06 missed 14 measured band gaps by 0.4 eV on average, nearly always too narrow, and 28 edges of absorption by as much, either way."]}, "run_times": {"this_property": ["HSE06 single point with band energies (24 atoms, 16 k-points, bands at 1 k-point): 18 s on 16 vCPUs (AMD EPYC).", "r²SCAN single point with independent-particle optics (24 atoms, 48 k-points, 12-point k-mesh for the optics, 182 bands, k·p interpolation between the k-points): 71 s on 4 vCPUs (AMD EPYC).", "r²SCAN single point with independent-particle optics (24 atoms, 48 k-points, 1 k-point for the optics, 65 empty bands): 34 s on 4 vCPUs (AMD EPYC).", "Together these used 12 vCPU-minutes."]}}